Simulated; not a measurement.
{"formula": "C7H5FO3", "space_group": "P2_1/c", "property": "band gap", "method": {"name": "HSE06, without phonons or spin–orbit coupling, but for the values that name the coupling", "program": "dft", "known_error": ""}, "notes": ["Coordinates of k are in the reciprocal axes of the conventional cell."], "structure": {"cell": {"a": 5.207, "b": 5.088, "c": 22.699, "beta": 101.76}, "sites": [["C", "4e", 0.0645, 0.2315, 0.062], ["C", "4e", 0.0768, 0.0262, 0.1074], ["C", "4e", 0.0809, 0.6256, 0.1928], ["C", "4e", 0.1338, 0.1514, 0.3539], ["C", "4e", 0.1384, 0.1498, 0.8965], ["C", "4e", 0.2886, -0.0114, 0.1558], ["C", "4e", 0.2956, 0.7054, 0.6983], ["H", "4e", 0.0823, 0.4723, 0.2261], ["H", "4e", 0.2287, -0.0153, 0.5317], ["H", "4e", 0.3018, 0.0222, 0.3588], ["H", "4e", 0.3222, -0.0277, 0.9642], ["H", "4e", 0.4651, 0.7228, 0.7345], ["O", "4e", 0.1367, 0.7411, 0.9782], ["O", "4e", 0.2697, 0.1173, 0.5648], ["O", "4e", 0.3506, 0.1311, 0.9406], ["F", "4e", 0.4962, 0.1505, 0.1626]], "relaxed_in": "r²SCAN+rVV10", "starting_structure": "a measured one from the Crystallography Open Database"}, "values": {"band_gap_eV": 3.75, "gap_type": "direct", "valence_top_at": "zone-boundary point k = (0.5, 0, 0)", "conduction_bottom_at": "zone-boundary point k = (0.5, 0, 0)", "least_direct_gap_eV": 3.75, "band_gap_with_spin_orbit_eV": 3.75}, "ground_state": {"method": "r²SCAN+rVV10", "program": "dft", "energy_above_hull_meV_per_atom": 215, "band_gap_eV": 2.97, "magnetic_order": "none"}, "notes_on_the_results": {"notes": ["Spin–orbit coupling doesn't change the gap in r²SCAN on this structure, and so is taken not to change HSE06's.", "The remaining notes are on the crystal's structure and ground state.", "Its volume ends 6% smaller than in the measured structure from which it began. The calculation leaves out thermal and zero-point expansion."]}, "run_times": {"this_property": ["HSE06 single point with band energies (64 atoms, 25 k-points, bands at 7 k-points): 43 s on 32 vCPUs (Intel Xeon).", "r²SCAN single point, 2 runs (64 atoms): 15 s (25 k-points) and 34 s (64 k-points) on 16 vCPUs (Intel Xeon).", "r²SCAN single point with band energies, 3 runs (64 atoms, 25 k-points): from 9 s (bands at 29 k-points) to 27 s (bands at 23 k-points) on 16 vCPUs, summing to 62 s.", "r²SCAN+SOC single point with band energies (64 atoms, 25 k-points, with a search for the band edges over many further k-points): 38 s on 16 vCPUs (Intel Xeon).", "Together these used 63 vCPU-minutes.", "Of these, the runs added for a study of the band edges with spin–orbit coupling (methods run: r²SCAN, r²SCAN+SOC) used 40 vCPU-minutes.", "A calculation may also rest on runs that weren't added for it."]}}